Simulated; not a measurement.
{"series": "The In–Te system: Hall coefficients", "what_changes": "the structure, and the share of Te where the formulas differ", "about": "These values are gathered from the members' own records, and the series may have further members that aren't given here. A pair of members is compared in the methods that have both. The methods disagree on it if two put it in opposite orders, each by more than any stated margin, and it's otherwise too close to tell if one is within that margin. Signs are counted likewise. A percentage is null where the mean size is within the margin. Agreement between methods doesn't show that they're right.", "quantities": [{"quantity": "the mean weak-field Hall coefficient at 295 K, for equal mean free paths, in 1e-10 m³/C", "methods_and_checks": ["Plane-wave PAW DFT, on perfect crystals at zero pressure, some of which may really be disordered, or stable only at another pressure or temperature. The main method is r²SCAN. Every method takes the main one's 0 K lattice. The transport is semiclassical, and the scattering isn't calculated: all states are assumed to have equal paths. The mean is a third of the Hall tensor's trace, and is negative for electrons. Our Hall coefficients missed their lab check, which was fixed beforehand for equal paths. In 15 nonmagnetic compounds at room temperature, two of them silicides and none an aluminide, the main method's differed from the measured ones by a median 59%, with one sign wrong, and 5 of 14 elements' signs were wrong too. For equal times the compounds' differed by 57%, with no sign wrong. With the phonons' own scattering they differed by 39%, with no sign wrong, in the 14 that gave a value. Most of the measurements are of films or were read off figures, and three doubtful ones were left out. Other studies of three of our worst misses, which we looked for only afterwards, differ from those used by up to tenfold and lie nearer to ours, so these figures may overstate our errors up to twofold."], "members": [{"member": "InTe (Fm-3m)", "note": "Dispersion may matter to its structure, and was left out, so any weakly bound layers or chains may lie too far apart.", "r²SCAN": -3.66, "PBEsol": -3.59, "LAK": -3.69, "HSE06": -3.66, "r²SCAN with spin–orbit coupling": -3.67}, {"member": "In3Te4 (R-3m)", "note": "Dispersion may matter to its structure, and was left out, so any weakly bound layers or chains may lie too far apart. In r²SCAN its ρλ differs 6.2-fold between directions, so a polycrystal's Hall coefficient can lie far from this mean.", "r²SCAN": -25.7, "PBEsol": -23.7, "LAK": -26.6, "HSE06": -27.7, "r²SCAN with spin–orbit coupling": -25.4}, {"member": "In2Te3 (R-3m)", "note": "Dispersion may matter to its structure, and was left out, so any weakly bound layers or chains may lie too far apart. In r²SCAN its bands' parts of the mean Hall coefficient for equal paths nearly cancel, so unequal scattering could change even its sign. In r²SCAN its ρλ differs 2.4-fold between directions, so a polycrystal's Hall coefficient can lie far from this mean.", "r²SCAN": -8.42, "PBEsol": -5.71, "LAK": -9.99, "HSE06": -8.01, "r²SCAN with spin–orbit coupling": -8.35}], "agreement": {"margin": 0.05, "all methods": {"on_each_member's_sign": {"agree": 3, "disagree": 0}, "on_each_pair's_order": {"agree": 3, "disagree": 0}}, "PBEsol against r²SCAN": {"on_each_member's_sign": {"agree": 3, "disagree": 0}, "on_each_pair's_order": {"agree": 3, "disagree": 0}, "mean_difference": 1.59, "mean_absolute_difference_as_percent_of_the_mean_size": 12.7, "mean_absolute_difference_in_changes_between_members_as_percent_of_their_mean_size": 12.0}, "LAK against r²SCAN": {"on_each_member's_sign": {"agree": 3, "disagree": 0}, "on_each_pair's_order": {"agree": 3, "disagree": 0}, "mean_difference": -0.833, "mean_absolute_difference_as_percent_of_the_mean_size": 6.6, "mean_absolute_difference_in_changes_between_members_as_percent_of_their_mean_size": 7.0}, "HSE06 against r²SCAN": {"on_each_member's_sign": {"agree": 3, "disagree": 0}, "on_each_pair's_order": {"agree": 3, "disagree": 0}, "mean_difference": -0.53, "mean_absolute_difference_as_percent_of_the_mean_size": 6.4, "mean_absolute_difference_in_changes_between_members_as_percent_of_their_mean_size": 10.9}, "r²SCAN with spin–orbit coupling against r²SCAN": {"on_each_member's_sign": {"agree": 3, "disagree": 0}, "on_each_pair's_order": {"agree": 3, "disagree": 0}, "mean_difference": 0.12, "mean_absolute_difference_as_percent_of_the_mean_size": 1.0, "mean_absolute_difference_in_changes_between_members_as_percent_of_their_mean_size": 1.4}}}, {"quantity": "the mean weak-field Hall coefficient at 295 K, for equal relaxation times, in 1e-10 m³/C", "methods_and_checks": ["Plane-wave PAW DFT, on perfect crystals at zero pressure, some of which may really be disordered, or stable only at another pressure or temperature. The main method is r²SCAN. Every method takes the main one's 0 K lattice. The transport is semiclassical, and the scattering isn't calculated: all states are assumed to have equal times. The mean is a third of the Hall tensor's trace, and is negative for electrons. Our Hall coefficients missed their lab check, which was fixed beforehand for equal paths. In 15 nonmagnetic compounds at room temperature, two of them silicides and none an aluminide, the main method's differed from the measured ones by a median 59%, with one sign wrong, and 5 of 14 elements' signs were wrong too. For equal times the compounds' differed by 57%, with no sign wrong. With the phonons' own scattering they differed by 39%, with no sign wrong, in the 14 that gave a value. Most of the measurements are of films or were read off figures, and three doubtful ones were left out. Other studies of three of our worst misses, which we looked for only afterwards, differ from those used by up to tenfold and lie nearer to ours, so these figures may overstate our errors up to twofold."], "members": [{"member": "InTe (Fm-3m)", "note": "Dispersion may matter to its structure, and was left out, so any weakly bound layers or chains may lie too far apart.", "r²SCAN": -3.77, "PBEsol": -3.48, "LAK": -3.89, "HSE06": -3.78, "r²SCAN with spin–orbit coupling": -3.8}, {"member": "In3Te4 (R-3m)", "note": "Dispersion may matter to its structure, and was left out, so any weakly bound layers or chains may lie too far apart. In r²SCAN its ρλ differs 6.2-fold between directions, so a polycrystal's Hall coefficient can lie far from this mean.", "r²SCAN": -19.5, "PBEsol": -20.9, "LAK": -19.5, "HSE06": -19.3, "r²SCAN with spin–orbit coupling": -19.7}, {"member": "In2Te3 (R-3m)", "note": "Dispersion may matter to its structure, and was left out, so any weakly bound layers or chains may lie too far apart. In r²SCAN its bands' parts of the mean Hall coefficient for equal paths nearly cancel, so unequal scattering could change even its sign. In r²SCAN its ρλ differs 2.4-fold between directions, so a polycrystal's Hall coefficient can lie far from this mean.", "r²SCAN": -53.6, "PBEsol": -30.3, "LAK": -78.9, "HSE06": -83.8, "r²SCAN with spin–orbit coupling": -46.7}], "agreement": {"margin": 0.05, "all methods": {"on_each_member's_sign": {"agree": 3, "disagree": 0}, "on_each_pair's_order": {"agree": 3, "disagree": 0}}, "PBEsol against r²SCAN": {"on_each_member's_sign": {"agree": 3, "disagree": 0}, "on_each_pair's_order": {"agree": 3, "disagree": 0}, "mean_difference": 7.4, "mean_absolute_difference_as_percent_of_the_mean_size": 32.5, "mean_absolute_difference_in_changes_between_members_as_percent_of_their_mean_size": 49.6}, "LAK against r²SCAN": {"on_each_member's_sign": {"agree": 3, "disagree": 0}, "on_each_pair's_order": {"agree": 3, "disagree": 0}, "mean_difference": -8.47, "mean_absolute_difference_as_percent_of_the_mean_size": 33.1, "mean_absolute_difference_in_changes_between_members_as_percent_of_their_mean_size": 50.8}, "HSE06 against r²SCAN": {"on_each_member's_sign": {"agree": 3, "disagree": 0}, "on_each_pair's_order": {"agree": 3, "disagree": 0}, "mean_difference": -10.0, "mean_absolute_difference_as_percent_of_the_mean_size": 39.6, "mean_absolute_difference_in_changes_between_members_as_percent_of_their_mean_size": 61.0}, "r²SCAN with spin–orbit coupling against r²SCAN": {"on_each_member's_sign": {"agree": 3, "disagree": 0}, "on_each_pair's_order": {"agree": 3, "disagree": 0}, "mean_difference": 2.22, "mean_absolute_difference_as_percent_of_the_mean_size": 9.3, "mean_absolute_difference_in_changes_between_members_as_percent_of_their_mean_size": 14.2}}}, {"quantity": "the transverse magnetoresistance at 295 K, in 10 T and for a path of 10 nm, in %", "methods_and_checks": ["Plane-wave PAW DFT, on perfect crystals at zero pressure, some of which may really be disordered, or stable only at another pressure or temperature. The main method is r²SCAN. Every method takes the main one's 0 K lattice. The transport is semiclassical, and the scattering isn't calculated: all states are assumed to have equal paths. It's a mean over three axes at right angles, and has no lab check."], "members": [{"member": "InTe (Fm-3m)", "note": "Dispersion may matter to its structure, and was left out, so any weakly bound layers or chains may lie too far apart.", "r²SCAN": 0.092, "PBEsol": 0.12, "LAK": 0.083, "HSE06": 0.091, "r²SCAN with spin–orbit coupling": 0.091}, {"member": "In3Te4 (R-3m)", "note": "Dispersion may matter to its structure, and was left out, so any weakly bound layers or chains may lie too far apart.", "r²SCAN": 0.92, "PBEsol": 0.86, "LAK": 0.96, "HSE06": 1.0, "r²SCAN with spin–orbit coupling": 0.92}, {"member": "In2Te3 (R-3m)", "note": "Dispersion may matter to its structure, and was left out, so any weakly bound layers or chains may lie too far apart.", "r²SCAN": 1.3, "PBEsol": 1.2, "LAK": 1.6, "HSE06": 1.7, "r²SCAN with spin–orbit coupling": 1.1}], "agreement": {"margin": 0.01, "all methods": {"on_each_member's_sign": {"agree": 3, "disagree": 0}, "on_each_pair's_order": {"agree": 3, "disagree": 0}}, "PBEsol against r²SCAN": {"on_each_member's_sign": {"agree": 3, "disagree": 0}, "on_each_pair's_order": {"agree": 3, "disagree": 0}, "mean_difference": -0.044, "mean_absolute_difference_as_percent_of_the_mean_size": 8.1, "mean_absolute_difference_in_changes_between_members_as_percent_of_their_mean_size": 10.6}, "LAK against r²SCAN": {"on_each_member's_sign": {"agree": 3, "disagree": 0}, "on_each_pair's_order": {"agree": 3, "disagree": 0}, "mean_difference": 0.11, "mean_absolute_difference_as_percent_of_the_mean_size": 15.1, "mean_absolute_difference_in_changes_between_members_as_percent_of_their_mean_size": 25.6}, "HSE06 against r²SCAN": {"on_each_member's_sign": {"agree": 3, "disagree": 0}, "on_each_pair's_order": {"agree": 3, "disagree": 0}, "mean_difference": 0.16, "mean_absolute_difference_as_percent_of_the_mean_size": 20.8, "mean_absolute_difference_in_changes_between_members_as_percent_of_their_mean_size": 33.2}, "r²SCAN with spin–orbit coupling against r²SCAN": {"on_each_member's_sign": {"agree": 3, "disagree": 0}, "on_each_pair's_order": {"agree": 3, "disagree": 0}, "mean_difference": -0.067, "mean_absolute_difference_as_percent_of_the_mean_size": 8.7, "mean_absolute_difference_in_changes_between_members_as_percent_of_their_mean_size": 16.6}}}]}